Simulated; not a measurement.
{"formula": "Mg3(BO3)2", "space_group": "Pnnm", "property": "point defect", "of": {"defect": "interstitial H"}, "method": {"name": "HSE06 supercell at one k-point, with the atoms held where r²SCAN left them after a search in PBEsol, and corrected for its size", "program": "VASP 6.6.1, with our DFT code for the band gap and the permittivities, and pydefect 0.10.1 for the correction", "known_error": "Hydrogen's levels were 0.09 eV from measured ones on average in eight semiconductors, though in wide gaps it came out deep where a shallow state is also seen."}, "notes": ["Charges from +1 to −1 were calculated, in a supercell of 88 atoms whose images lie 10.0 Å apart. There, at one mean-value k-point, away from Γ, VASP relaxed eleven defect structures with PBEsol, and then, with r²SCAN, the best at each charge that the defect held. A relaxation stops, often at its first step in the second functional, once it is predicted to gain under 4 meV more in the first or 8 meV in the second, and that gain is counted. One that runs out of steps may have up to 50 meV left. The size correction (after Kumagai and Oba) uses a static permittivity of 7.0 to 7.4 by axis.", "Only its likeliest places were calculated, so a lower one may have been missed. Only the nearest neighbours are listed, so longer bonds may be left out.", "The remaining notes are on the crystal's structure and ground state.", "The gap in r²SCAN is typically 20 to 30% too narrow, by our tests."], "caution": "Some of these results are doubtful; see the notes after them.", "values": {"host_band_gap_eV": 7.27, "stable_charges": [1, -1], "transition_levels": [{"charges": "+1/-1", "above_valence_band_eV": 4.51, "below_conduction_band_eV": 2.76}]}, "structure": {"cell": {"a": 4.499, "b": 5.39, "c": 8.411}, "sites": [["Mg", "2a", 0, 0, 0], ["Mg", "4f", 0, 0.5, 0.1867], ["B", "4g", 0.4539, 0.2555, 0], ["O", "4g", 0.2508, 0.6793, 0], ["O", "8h", 0.2019, 0.7044, 0.3609]], "relaxed_in": "r²SCAN", "starting_structure": "a measured one from the Crystallography Open Database"}, "ground_state": {"method": "r²SCAN", "program": "our DFT code", "energy_above_hull_meV_per_atom": 0, "magnetic_order": "none"}, "notes_on_the_results": {"notes": ["VASP then ran HSE06 on three of the defect's structures and on the perfect cell, with the atoms held. Those are the states that were stable in r²SCAN or might become so, and the hybrid hasn't tested any other charge. The valence-band top is the perfect cell's highest level, moved by r²SCAN's step from its k-point to the true top, and the gap of 7.3 eV is HSE06's by our DFT code.", "As the Fermi level rises through the gap, the defect's charge goes from +1 to −1. (+1/−1) lies 4.51 eV above the valence-band top and 2.76 eV below the conduction-band bottom. It takes more than one electron at once (negative U), and there the charge 0 lies 1.35 eV higher.", "Counting from the valence-band top, the study from r²SCAN's energies, in the same gap, has (+1/−1) at 4.48 eV.", "At a charge of +1, it has 1 O at 1.00 Å. At a charge of −1, it has 2 B at 1.25 Å.", "HSE06 often makes so wide a gap too narrow, by a few tenths of an eV or, in the widest, by over 2 eV, so levels may lie further from one edge or both than is given, and one just inside the true gap may be missed."]}, "run_times": {"this_property": ["Our DFT code, r²SCAN single point (22 atoms, 48 k-points): 7 s on 4 vCPUs (AMD EPYC).", "Our DFT code, HSE06 single point with band energies (22 atoms, 32 k-points, bands at 1 k-point): 38 s on 16 vCPUs (AMD EPYC).", "Our DFT code, r²SCAN single point with band energies (22 atoms, 108 k-points, bands at 4 k-points): 11 s on 4 vCPUs (AMD EPYC).", "Our DFT code, r²SCAN DFPT Γ-point phonons, permittivity and Born charges with their ground state (22 atoms, 48 k-points, further k-points of its own for the field's response): 25 s on 16 vCPUs (AMD EPYC).", "pydefect, finite-size charge corrections, 13 runs: 2 to 3 s each on 4 vCPUs, summing to 35 s.", "Its runs, timed or not, include those on the perfect crystal, and the semilocal search for the defect's structures."]}}